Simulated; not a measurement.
{"material": "amorphous Ta₀.₇Y₀.₃O₁.₆N₀.₄ on GaN", "family": "amorphous insulators on GaN and silicon carbide", "design": {"channel": "GaN", "host": "Ta", "guest": "Y", "share": 0.3, "nitrogen": 0.2}, "what": "one periodic stack of amorphous Ta₀.₇Y₀.₃O₁.₆N₀.₄ and GaN(0001), with two interfaces", "formula": "Ga120Ta25Y11H18N136O64", "method": "Quenched from the melt with the learned potential PET-MAD, and partly relaxed in r²SCAN with the channel's inner planes held. The barriers use this stack's line-up, HSE06 edges for the channel, and dielectric-dependent PBE0 edges for the vibrating glass. The channel is two mirrored halves, whose backs are capped with hydrogen and face each other across a gap.", "check_against_measurements": {"summary": "Barriers for holes were compared with 18 photoemission values from three groups, mostly of simple oxides on GaN. A change of insulator within one group's values was 0.63 eV off, against 1.03 eV for predicting no change, but among the metal oxides alone it was hardly better than predicting no change. Barriers for electrons failed the same check (1.6 eV off, no better than no change), and oxynitrides, the interface's own dipole and the other properties are unchecked.", "properties": {"barrier for holes": {"bar": "missed, with an error in a change of 0.63 eV, where 0.5 was allowed and predicting no change gives 1.03", "least_change_taken_as_resolved": "0.65 eV"}}, "failed": {"barrier for electrons": "an error in a change of 1.63 eV, against a bar of 0.50 and 1.60 for predicting no change"}}, "known_limit": "Against 12 measured cases on GaN and SiC, ten of this method's conduction edges were within about 0.8 eV, as often high as low. MgO's was about 3 eV too low, and that of an oxide of Al and Ti 1.5 eV too high. So a change in the barrier for electrons between insulators was no better than predicting none.", "caveats": ["By our own rule, a cell is partly crystallised if its cations' strongest Bragg peak is over half a perfect crystal's. Glassy ones have 0.15 to 0.4 of it, and some lie between.", "The hybrid's gaps of these glasses can miss those of real films by about 2 eV either way. Silica's is 9.9 eV against a measured 8.9 (Afanas'ev and Stesmans, 2000), and MgO's barriers on GaN are 2.3 eV for holes and 0.1 for electrons, against a measured 1.2 and 2.8 (Supardan and colleagues, 2019)."], "against_photoemission": "This very pair wasn't compared. In the check's Ta₂O₅ on GaN, the insulator's conduction edge over the channel's valence edge is 0.78 eV above one group's measured value, and the barrier for holes is 0.44 eV above one group's measured value. Nitrogen moves the valence edge, and this design may miss by another amount.", "quench_ps": 13.8, "partly_crystallised": false, "strongest_bragg_peak_of_the_cations": 0.235, "barriers_ev": {"electrons": 1.05, "holes": 0.274}, "r2scan_gap_at_one_k_point_ev": 2.394, "largest_force_left_ev_angstrom": 0.168, "structure_from_learned_potential": {"lattice_angstrom": [[9.567, 5.524, 0.0], [-9.567, 5.524, 0.0], [0.0, 0.0, 45.866]], "sites_fractional": [["Ga", 0.9952, 0.4972, 0.6104], ["Ga", 0.161, 0.8282, 0.6143], ["Ga", 0.9989, 0.0004, 0.6116], ["Ga", 0.1697, 0.337, 0.6118], ["Ga", 0.3314, 0.6656, 0.6114], ["Ga", 0.3306, 0.1638, 0.6119], ["Ga", 0.5015, 0.4992, 0.6124], ["Ga", 0.6642, 0.8293, 0.6114], ["Ga", 0.4968, 0.9958, 0.6122], ["Ga", 0.6633, 0.33, 0.6103], ["Ga", 0.8327, 0.6669, 0.6111], ["Ga", 0.8317, 0.163, 0.6117], ["N", 0.1629, 0.6643, 0.598], ["N", 0.3287, 0.9953, 0.5988], ["N", 0.1668, 0.167, 0.598], ["N", 0.3363, 0.5017, 0.5981], ["N", 0.4991, 0.8322, 0.5979], ["N", 0.4965, 0.3304, 0.5981], ["N", 0.6658, 0.6646, 0.5974], ["N", 0.8311, 0.9967, 0.5979], ["N", 0.6642, 0.1625, 0.5978], ["N", 0.8281, 0.4982, 0.5971], ["N", 0.9997, 0.8342, 0.5983], ["N", 0.9992, 0.3319, 0.5977], ["Ga", 0.1663, 0.6669, 0.5553], ["Ga", 0.3324, 0.999, 0.5557], ["Ga", 0.1669, 0.1667, 0.5552], ["Ga", 0.3339, 0.5004, 0.5553], ["Ga", 0.5001, 0.8334, 0.5552], ["Ga", 0.4993, 0.3331, 0.5552], ["Ga", 0.6665, 0.6663, 0.555], ["Ga", 0.8332, 0.9995, 0.5551], ["Ga", 0.6663, 0.1656, 0.5551], ["Ga", 0.8326, 0.5, 0.5547], ["Ga", 0.0006, 0.8337, 0.5554], ["Ga", 0.0001, 0.3331, 0.5551], ["N", 0.0, 0.5, 0.5412], ["N", 0.1667, 0.8333, 0.5412], ["N", 0.0, 0.0, 0.5412], ["N", 0.1667, 0.3333, 0.5412], ["N", 0.3333, 0.6667, 0.5412], ["N", 0.3333, 0.1667, 0.5412], ["N", 0.5, 0.5, 0.5412], ["N", 0.6667, 0.8333, 0.5412], ["N", 0.5, 0.0, 0.5412], ["N", 0.6667, 0.3333, 0.5412], ["N", 0.8333, 0.6667, 0.5412], ["N", 0.8333, 0.1667, 0.5412], ["Ga", 0.0, 0.5, 0.4985], ["Ga", 0.1667, 0.8333, 0.4985], ["Ga", 0.0, 0.0, 0.4985], ["Ga", 0.1667, 0.3333, 0.4985], ["Ga", 0.3333, 0.6667, 0.4985], ["Ga", 0.3333, 0.1667, 0.4985], ["Ga", 0.5, 0.5, 0.4985], ["Ga", 0.6667, 0.8333, 0.4985], ["Ga", 0.5, 0.0, 0.4985], ["Ga", 0.6667, 0.3333, 0.4985], ["Ga", 0.8333, 0.6667, 0.4985], ["Ga", 0.8333, 0.1667, 0.4985], ["N", 0.1667, 0.6667, 0.4845], ["N", 0.3333, 1.0, 0.4845], ["N", 0.1667, 0.1667, 0.4845], ["N", 0.3333, 0.5, 0.4845], ["N", 0.5, 0.8333, 0.4845], ["N", 0.5, 0.3333, 0.4845], ["N", 0.6667, 0.6667, 0.4845], ["N", 0.8333, 1.0, 0.4845], ["N", 0.6667, 0.1667, 0.4845], ["N", 0.8333, 0.5, 0.4845], ["N", 0.0, 0.8333, 0.4845], ["N", 1.0, 0.3333, 0.4845], ["Ga", 0.1667, 0.6667, 0.4419], ["Ga", 0.3333, 1.0, 0.4419], ["Ga", 0.1667, 0.1667, 0.4419], ["Ga", 0.3333, 0.5, 0.4419], ["Ga", 0.5, 0.8333, 0.4419], ["Ga", 0.5, 0.3333, 0.4419], ["Ga", 0.6667, 0.6667, 0.4419], ["Ga", 0.8333, 1.0, 0.4419], ["Ga", 0.6667, 0.1667, 0.4419], ["Ga", 0.8333, 0.5, 0.4419], ["Ga", 0.0, 0.8333, 0.4419], ["Ga", 1.0, 0.3333, 0.4419], ["N", 0.0, 0.5, 0.4279], ["N", 0.1667, 0.8333, 0.4279], ["N", 0.0, 0.0, 0.4279], ["N", 0.1667, 0.3333, 0.4279], ["N", 0.3333, 0.6667, 0.4279], ["N", 0.3333, 0.1667, 0.4279], ["N", 0.5, 0.5, 0.4279], ["N", 0.6667, 0.8333, 0.4279], ["N", 0.5, 0.0, 0.4279], ["N", 0.6667, 0.3333, 0.4279], ["N", 0.8333, 0.6667, 0.4279], ["N", 0.8333, 0.1667, 0.4279], ["Ga", 0.0, 0.5, 0.3852], ["Ga", 0.1667, 0.8333, 0.3852], ["Ga", 0.0, 0.0, 0.3852], ["Ga", 0.1667, 0.3333, 0.3852], ["Ga", 0.3333, 0.6667, 0.3852], ["Ga", 0.3333, 0.1667, 0.3852], ["Ga", 0.5, 0.5, 0.3852], ["Ga", 0.6667, 0.8333, 0.3852], ["Ga", 0.5, 0.0, 0.3852], ["Ga", 0.6667, 0.3333, 0.3852], ["Ga", 0.8333, 0.6667, 0.3852], ["Ga", 0.8333, 0.1667, 0.3852], ["N", 0.1667, 0.6667, 0.3713], ["N", 0.3333, 1.0, 0.3713], ["N", 0.1667, 0.1667, 0.3713], ["N", 0.3333, 0.5, 0.3713], ["N", 0.5, 0.8333, 0.3713], ["N", 0.5, 0.3333, 0.3713], ["N", 0.6667, 0.6667, 0.3713], ["N", 0.8333, 1.0, 0.3713], ["N", 0.6667, 0.1667, 0.3713], ["N", 0.8333, 0.5, 0.3713], ["N", 0.0, 0.8333, 0.3713], ["N", 1.0, 0.3333, 0.3713], ["H", 0.3333, 1.0, 0.349], ["H", 0.1667, 0.1667, 0.349], ["H", 0.3333, 0.5, 0.349], ["H", 0.5, 0.8333, 0.349], ["H", 0.6667, 0.6667, 0.349], ["H", 0.6667, 0.1667, 0.349], ["H", 0.8333, 0.5, 0.349], ["H", 0.0, 0.8333, 0.349], ["H", 1.0, 0.3333, 0.349], ["Ga", 0.999, 0.5059, 0.998], ["Ga", 0.1617, 0.8405, 0.0004], ["Ga", 0.9978, 0.0075, 0.0002], ["Ga", 0.1681, 0.3393, 0.0015], ["Ga", 0.3368, 0.6761, 0.9996], ["Ga", 0.331, 0.1686, 0.0004], ["Ga", 0.5009, 0.507, 0.0007], ["Ga", 0.6674, 0.8416, 0.9982], ["Ga", 0.493, 0.0023, 0.9998], ["Ga", 0.6684, 0.3372, 0.9972], ["Ga", 0.832, 0.6768, 0.0004], ["Ga", 0.8299, 0.1721, 0.0018], ["N", 0.1648, 0.672, 0.0126], ["N", 0.3289, 0.0026, 0.0152], ["N", 0.166, 0.1721, 0.0138], ["N", 0.3346, 0.5071, 0.0143], ["N", 0.5015, 0.8395, 0.0141], ["N", 0.5017, 0.3377, 0.0121], ["N", 0.6654, 0.6742, 0.0144], ["N", 0.8316, 0.006, 0.0141], ["N", 0.6612, 0.1703, 0.0136], ["N", 0.8329, 0.5062, 0.0121], ["N", 0.9975, 0.8408, 0.0148], ["N", 0.9995, 0.3401, 0.0137], ["Ga", 0.1664, 0.6673, 0.056], ["Ga", 0.3329, 1.0, 0.057], ["Ga", 0.1665, 0.1669, 0.0566], ["Ga", 0.3341, 0.5015, 0.0568], ["Ga", 0.5007, 0.834, 0.0563], ["Ga", 0.5008, 0.3338, 0.0558], ["Ga", 0.6668, 0.6683, 0.0566], ["Ga", 0.8327, 0.9998, 0.0566], ["Ga", 0.6651, 0.167, 0.0564], ["Ga", 0.8334, 0.5006, 0.0557], ["Ga", 0.9999, 0.8343, 0.0569], ["Ga", 0.0001, 0.3346, 0.0566], ["N", 0.0, 0.5, 0.0706], ["N", 0.1667, 0.8333, 0.0706], ["N", 0.0, 0.0, 0.0706], ["N", 0.1667, 0.3333, 0.0706], ["N", 0.3333, 0.6667, 0.0706], ["N", 0.3333, 0.1667, 0.0706], ["N", 0.5, 0.5, 0.0706], ["N", 0.6667, 0.8333, 0.0706], ["N", 0.5, 0.0, 0.0706], ["N", 0.6667, 0.3333, 0.0706], ["N", 0.8333, 0.6667, 0.0706], ["N", 0.8333, 0.1667, 0.0706], ["Ga", 0.0, 0.5, 0.1133], ["Ga", 0.1667, 0.8333, 0.1133], ["Ga", 0.0, 0.0, 0.1133], ["Ga", 0.1667, 0.3333, 0.1133], ["Ga", 0.3333, 0.6667, 0.1133], ["Ga", 0.3333, 0.1667, 0.1133], ["Ga", 0.5, 0.5, 0.1133], ["Ga", 0.6667, 0.8333, 0.1133], ["Ga", 0.5, 0.0, 0.1133], ["Ga", 0.6667, 0.3333, 0.1133], ["Ga", 0.8333, 0.6667, 0.1133], ["Ga", 0.8333, 0.1667, 0.1133], ["N", 0.1667, 0.6667, 0.1272], ["N", 0.3333, 1.0, 0.1272], ["N", 0.1667, 0.1667, 0.1272], ["N", 0.3333, 0.5, 0.1272], ["N", 0.5, 0.8333, 0.1272], ["N", 0.5, 0.3333, 0.1272], ["N", 0.6667, 0.6667, 0.1272], ["N", 0.8333, 1.0, 0.1272], ["N", 0.6667, 0.1667, 0.1272], ["N", 0.8333, 0.5, 0.1272], ["N", 0.0, 0.8333, 0.1272], ["N", 1.0, 0.3333, 0.1272], ["Ga", 0.1667, 0.6667, 0.1699], ["Ga", 0.3333, 1.0, 0.1699], ["Ga", 0.1667, 0.1667, 0.1699], ["Ga", 0.3333, 0.5, 0.1699], ["Ga", 0.5, 0.8333, 0.1699], ["Ga", 0.5, 0.3333, 0.1699], ["Ga", 0.6667, 0.6667, 0.1699], ["Ga", 0.8333, 1.0, 0.1699], ["Ga", 0.6667, 0.1667, 0.1699], ["Ga", 0.8333, 0.5, 0.1699], ["Ga", 0.0, 0.8333, 0.1699], ["Ga", 1.0, 0.3333, 0.1699], ["N", 0.0, 0.5, 0.1838], ["N", 0.1667, 0.8333, 0.1838], ["N", 0.0, 0.0, 0.1838], ["N", 0.1667, 0.3333, 0.1838], ["N", 0.3333, 0.6667, 0.1838], ["N", 0.3333, 0.1667, 0.1838], ["N", 0.5, 0.5, 0.1838], ["N", 0.6667, 0.8333, 0.1838], ["N", 0.5, 0.0, 0.1838], ["N", 0.6667, 0.3333, 0.1838], ["N", 0.8333, 0.6667, 0.1838], ["N", 0.8333, 0.1667, 0.1838], ["Ga", 0.0, 0.5, 0.2265], ["Ga", 0.1667, 0.8333, 0.2265], ["Ga", 0.0, 0.0, 0.2265], ["Ga", 0.1667, 0.3333, 0.2265], ["Ga", 0.3333, 0.6667, 0.2265], ["Ga", 0.3333, 0.1667, 0.2265], ["Ga", 0.5, 0.5, 0.2265], ["Ga", 0.6667, 0.8333, 0.2265], ["Ga", 0.5, 0.0, 0.2265], ["Ga", 0.6667, 0.3333, 0.2265], ["Ga", 0.8333, 0.6667, 0.2265], ["Ga", 0.8333, 0.1667, 0.2265], ["N", 0.1667, 0.6667, 0.2405], ["N", 0.3333, 1.0, 0.2405], ["N", 0.1667, 0.1667, 0.2405], ["N", 0.3333, 0.5, 0.2405], ["N", 0.5, 0.8333, 0.2405], ["N", 0.5, 0.3333, 0.2405], ["N", 0.6667, 0.6667, 0.2405], ["N", 0.8333, 1.0, 0.2405], ["N", 0.6667, 0.1667, 0.2405], ["N", 0.8333, 0.5, 0.2405], ["N", 0.0, 0.8333, 0.2405], ["N", 1.0, 0.3333, 0.2405], ["H", 0.3333, 1.0, 0.2627], ["H", 0.1667, 0.1667, 0.2627], ["H", 0.3333, 0.5, 0.2627], ["H", 0.5, 0.8333, 0.2627], ["H", 0.6667, 0.6667, 0.2627], ["H", 0.6667, 0.1667, 0.2627], ["H", 0.8333, 0.5, 0.2627], ["H", 0.0, 0.8333, 0.2627], ["H", 1.0, 0.3333, 0.2627], ["Ta", 0.8268, 0.057, 0.9303], ["Y", 0.8281, 0.7585, 0.741], ["O", 0.286, 0.9814, 0.8572], ["Y", 0.4324, 0.9349, 0.7473], ["O", 0.4571, 0.839, 0.7056], ["O", 0.3262, 0.7159, 0.7599], ["O", 0.6325, 0.6772, 0.7674], ["N", 0.059, 0.2818, 0.8484], ["O", 0.5258, 0.5036, 0.6527], ["Y", 0.6682, 0.9644, 0.6869], ["O", 0.7638, 0.6076, 0.7023], ["N", 0.9178, 0.3319, 0.757], ["O", 0.8139, 0.7094, 0.9103], ["O", 0.6523, 0.2983, 0.6513], ["O", 0.9708, 0.7037, 0.8674], ["O", 0.7445, 0.8284, 0.7042], ["Ta", 0.6415, 0.6757, 0.9356], ["O", 0.012, 0.0274, 0.6528], ["O", 0.1956, 0.4538, 0.7253], ["O", 0.5826, 0.9474, 0.7875], ["Ta", 0.0976, 0.9029, 0.8618], ["O", 0.4317, 0.1553, 0.9102], ["O", 0.981, 0.0163, 0.9594], ["O", 0.5908, 0.4839, 0.9038], ["Y", 0.9014, 0.3651, 0.8471], ["O", 0.3394, 0.3971, 0.8672], ["O", 0.771, 0.3203, 0.8071], ["O", 0.7056, 0.5605, 0.8455], ["O", 0.2323, 0.4652, 0.7865], ["N", 0.8249, 0.4224, 0.8934], ["Ta", 0.0363, 0.4766, 0.7248], ["O", 0.1286, 0.1699, 0.7035], ["Y", 0.4952, 0.0578, 0.8732], ["O", 0.6598, 0.8108, 0.6518], ["Ta", 0.4899, 0.1523, 0.6775], ["N", 0.0088, 0.4952, 0.9539], ["N", 0.1295, 0.9253, 0.9072], ["O", 0.8338, 0.674, 0.6519], ["O", 0.5242, 0.7068, 0.9118], ["O", 0.7597, 0.0465, 0.7352], ["Ta", 0.2952, 0.7871, 0.678], ["O", 0.7121, 0.3434, 0.9568], ["O", 0.4988, 0.2653, 0.8596], ["O", 0.3263, 0.7318, 0.8172], ["O", 0.3191, 0.139, 0.961], ["Y", 0.1188, 0.2481, 0.7528], ["N", 0.9504, 0.2444, 0.9116], ["Ta", 0.7868, 0.5702, 0.8813], ["O", 0.0083, 0.9627, 0.757], ["Y", 0.4909, 0.2812, 0.7567], ["O", 0.8314, 0.7165, 0.9611], ["N", 0.8754, 0.4653, 0.7029], ["O", 0.1885, 0.3679, 0.9613], ["O", 0.9472, 0.4836, 0.65], ["Y", 0.3165, 0.379, 0.8202], ["O", 0.6565, 0.1652, 0.6955], ["O", 0.9642, 0.2958, 0.6992], ["Ta", 0.6652, 0.6659, 0.6775], ["Y", 0.3557, 0.373, 0.6884], ["Ta", 0.1879, 0.5115, 0.9415], ["O", 0.2254, 0.2174, 0.9036], ["O", 0.0074, 0.8036, 0.7077], ["Y", 0.419, 0.5846, 0.7457], ["O", 0.4844, 0.9877, 0.6534], ["O", 0.1318, 0.8617, 0.9604], ["N", 0.6667, 0.8525, 0.956], ["N", 0.144, 0.8096, 0.6559], ["N", 0.5148, 0.4081, 0.7979], ["N", 0.8422, 0.1648, 0.6535], ["O", 0.373, 0.8856, 0.9074], ["O", 0.5011, 0.5869, 0.7024], ["O", 0.5241, 0.8993, 0.8535], ["Ta", 0.1951, 0.6117, 0.7913], ["O", 0.8913, 0.9553, 0.9095], ["Ta", 0.8574, 0.468, 0.7799], ["O", 0.3115, 0.0285, 0.7643], ["O", 0.8353, 0.6319, 0.7903], ["Ta", 0.8517, 0.352, 0.9323], ["Ta", 0.7606, 0.1448, 0.7668], ["O", 0.3481, 0.3576, 0.7414], ["Ta", 0.1486, 0.0011, 0.7847], ["N", 0.1934, 0.1816, 0.7938], ["Ta", 0.9605, 0.6493, 0.6822], ["Ta", 0.5446, 0.827, 0.8202], ["Ta", 0.4301, 0.3167, 0.8898], ["Ta", 0.8956, 0.0769, 0.8342], ["O", 0.8245, 0.1806, 0.9613], ["N", 0.1792, 0.3379, 0.6531], ["O", 0.7429, 0.8865, 0.8269], ["Y", 0.146, 0.9875, 0.6839], ["O", 0.0512, 0.6011, 0.76], ["O", 0.597, 0.1511, 0.7568], ["N", 0.3363, 0.6779, 0.9571], ["O", 0.526, 0.5351, 0.9606], ["O", 0.7804, 0.1345, 0.8507], ["O", 0.3424, 0.9905, 0.6991], ["Ta", 0.9785, 0.8706, 0.9342], ["Ta", 0.484, 0.8489, 0.934], ["O", 0.894, 0.1239, 0.7946], ["O", 0.3441, 0.1622, 0.6537], ["Ta", 0.8203, 0.3184, 0.6739], ["O", 0.7175, 0.4305, 0.754], ["N", 0.1416, 0.6548, 0.7007], ["Ta", 0.026, 0.1971, 0.6712], ["N", 0.4487, 0.9704, 0.9598], ["O", 0.3261, 0.6795, 0.6514], ["O", 0.2012, 0.4927, 0.9008], ["O", 0.5042, 0.632, 0.8208], ["O", 0.4796, 0.2738, 0.7044], ["Ta", 0.1292, 0.3028, 0.8873], ["O", 0.0885, 0.8826, 0.8175], ["Ta", 0.3093, 0.0012, 0.9361], ["O", 0.0263, 0.5329, 0.8145], ["O", 0.6563, 0.0188, 0.9129], ["O", 0.0114, 0.0143, 0.8555], ["Ta", 0.6466, 0.5882, 0.8047]]}, "structure_after_r2scan": {"lattice_angstrom": [[9.567, 5.524, 0.0], [-9.567, 5.524, 0.0], [0.0, 0.0, 45.866]], "sites_fractional": [["Ga", 0.9967, 0.4949, 0.6111], ["Ga", 0.1629, 0.8243, 0.6148], ["Ga", 0.001, 0.9977, 0.6111], ["Ga", 0.1721, 0.3346, 0.6121], ["Ga", 0.3336, 0.6638, 0.6113], ["Ga", 0.3331, 0.1619, 0.612], ["Ga", 0.5031, 0.4972, 0.613], ["Ga", 0.6647, 0.8255, 0.6115], ["Ga", 0.4998, 0.9939, 0.6119], ["Ga", 0.666, 0.3279, 0.611], ["Ga", 0.8346, 0.6639, 0.6117], ["Ga", 0.8339, 0.1609, 0.612], ["N", 0.1643, 0.661, 0.5981], ["N", 0.3307, 0.9929, 0.5989], ["N", 0.1691, 0.1649, 0.5977], ["N", 0.3385, 0.4997, 0.5981], ["N", 0.5008, 0.8299, 0.5975], ["N", 0.4994, 0.3292, 0.5984], ["N", 0.6678, 0.6614, 0.5976], ["N", 0.8323, 0.9937, 0.5978], ["N", 0.6669, 0.1615, 0.5977], ["N", 0.8303, 0.4961, 0.5974], ["N", 0.0013, 0.8308, 0.5984], ["N", 0.0016, 0.3304, 0.5979], ["Ga", 0.1663, 0.6664, 0.5555], ["Ga", 0.3325, 0.9985, 0.556], ["Ga", 0.1673, 0.1667, 0.5553], ["Ga", 0.3342, 0.5001, 0.5555], ["Ga", 0.5003, 0.8332, 0.5552], ["Ga", 0.4998, 0.3331, 0.5555], ["Ga", 0.6668, 0.6659, 0.5553], ["Ga", 0.8331, 0.9992, 0.5553], ["Ga", 0.6667, 0.1657, 0.5552], ["Ga", 0.8328, 0.4997, 0.555], ["Ga", 0.0007, 0.8331, 0.5556], ["Ga", 0.0004, 0.3331, 0.5554], ["N", 0.0, 0.5, 0.5412], ["N", 0.1667, 0.8333, 0.5412], ["N", 0.0, 0.0, 0.5412], ["N", 0.1667, 0.3333, 0.5412], ["N", 0.3333, 0.6667, 0.5412], ["N", 0.3333, 0.1667, 0.5412], ["N", 0.5, 0.5, 0.5412], ["N", 0.6667, 0.8333, 0.5412], ["N", 0.5, 0.0, 0.5412], ["N", 0.6667, 0.3333, 0.5412], ["N", 0.8333, 0.6667, 0.5412], ["N", 0.8333, 0.1667, 0.5412], ["Ga", 0.0, 0.5, 0.4985], ["Ga", 0.1667, 0.8333, 0.4985], ["Ga", 0.0, 0.0, 0.4985], ["Ga", 0.1667, 0.3333, 0.4985], ["Ga", 0.3333, 0.6667, 0.4985], ["Ga", 0.3333, 0.1667, 0.4985], ["Ga", 0.5, 0.5, 0.4985], ["Ga", 0.6667, 0.8333, 0.4985], ["Ga", 0.5, 0.0, 0.4985], ["Ga", 0.6667, 0.3333, 0.4985], ["Ga", 0.8333, 0.6667, 0.4985], ["Ga", 0.8333, 0.1667, 0.4985], ["N", 0.1667, 0.6667, 0.4845], ["N", 0.3333, 1.0, 0.4845], ["N", 0.1667, 0.1667, 0.4845], ["N", 0.3333, 0.5, 0.4845], ["N", 0.5, 0.8333, 0.4845], ["N", 0.5, 0.3333, 0.4845], ["N", 0.6667, 0.6667, 0.4845], ["N", 0.8333, 1.0, 0.4845], ["N", 0.6667, 0.1667, 0.4845], ["N", 0.8333, 0.5, 0.4845], ["N", 0.0, 0.8333, 0.4845], ["N", 1.0, 0.3333, 0.4845], ["Ga", 0.1667, 0.6667, 0.4419], ["Ga", 0.3333, 1.0, 0.4419], ["Ga", 0.1667, 0.1667, 0.4419], ["Ga", 0.3333, 0.5, 0.4419], ["Ga", 0.5, 0.8333, 0.4419], ["Ga", 0.5, 0.3333, 0.4419], ["Ga", 0.6667, 0.6667, 0.4419], ["Ga", 0.8333, 1.0, 0.4419], ["Ga", 0.6667, 0.1667, 0.4419], ["Ga", 0.8333, 0.5, 0.4419], ["Ga", 0.0, 0.8333, 0.4419], ["Ga", 1.0, 0.3333, 0.4419], ["N", 0.0, 0.5, 0.4279], ["N", 0.1667, 0.8333, 0.4279], ["N", 0.0, 0.0, 0.4279], ["N", 0.1667, 0.3333, 0.4279], ["N", 0.3333, 0.6667, 0.4279], ["N", 0.3333, 0.1667, 0.4279], ["N", 0.5, 0.5, 0.4279], ["N", 0.6667, 0.8333, 0.4279], ["N", 0.5, 0.0, 0.4279], ["N", 0.6667, 0.3333, 0.4279], ["N", 0.8333, 0.6667, 0.4279], ["N", 0.8333, 0.1667, 0.4279], ["Ga", 0.0, 0.5, 0.3852], ["Ga", 0.1667, 0.8333, 0.3852], ["Ga", 0.0, 0.0, 0.3852], ["Ga", 0.1667, 0.3333, 0.3852], ["Ga", 0.3333, 0.6667, 0.3852], ["Ga", 0.3333, 0.1667, 0.3852], ["Ga", 0.5, 0.5, 0.3852], ["Ga", 0.6667, 0.8333, 0.3852], ["Ga", 0.5, 0.0, 0.3852], ["Ga", 0.6667, 0.3333, 0.3852], ["Ga", 0.8333, 0.6667, 0.3852], ["Ga", 0.8333, 0.1667, 0.3852], ["N", 0.1667, 0.6667, 0.3713], ["N", 0.3333, 1.0, 0.3713], ["N", 0.1667, 0.1667, 0.3713], ["N", 0.3333, 0.5, 0.3713], ["N", 0.5, 0.8333, 0.3713], ["N", 0.5, 0.3333, 0.3713], ["N", 0.6667, 0.6667, 0.3713], ["N", 0.8333, 1.0, 0.3713], ["N", 0.6667, 0.1667, 0.3713], ["N", 0.8333, 0.5, 0.3713], ["N", 0.0, 0.8333, 0.3713], ["N", 1.0, 0.3333, 0.3713], ["H", 0.3333, 1.0, 0.349], ["H", 0.1667, 0.1667, 0.349], ["H", 0.3333, 0.5, 0.349], ["H", 0.5, 0.8333, 0.349], ["H", 0.6667, 0.6667, 0.349], ["H", 0.6667, 0.1667, 0.349], ["H", 0.8333, 0.5, 0.349], ["H", 0.0, 0.8333, 0.349], ["H", 1.0, 0.3333, 0.349], ["Ga", 0.9995, 0.5044, 0.9981], ["Ga", 0.163, 0.8398, 0.0002], ["Ga", 0.9986, 0.0056, 0.9998], ["Ga", 0.1691, 0.3378, 0.0012], ["Ga", 0.3367, 0.6737, 0.9992], ["Ga", 0.3331, 0.1671, 0.9997], ["Ga", 0.5023, 0.5051, 0.0006], ["Ga", 0.6681, 0.8388, 0.9985], ["Ga", 0.4942, 1.0, 0.9996], ["Ga", 0.6686, 0.3352, 0.9977], ["Ga", 0.8334, 0.6751, 0.0005], ["Ga", 0.8305, 0.1702, 0.0023], ["N", 0.1657, 0.6712, 0.0126], ["N", 0.3301, 0.0015, 0.015], ["N", 0.1675, 0.1704, 0.0134], ["N", 0.3358, 0.5056, 0.0141], ["N", 0.5017, 0.8367, 0.0141], ["N", 0.5021, 0.3359, 0.0123], ["N", 0.6668, 0.6723, 0.0145], ["N", 0.8329, 0.0042, 0.0142], ["N", 0.6619, 0.1684, 0.0139], ["N", 0.8338, 0.505, 0.0123], ["N", 0.9986, 0.84, 0.0147], ["N", 0.0006, 0.3386, 0.0138], ["Ga", 0.1666, 0.6673, 0.0558], ["Ga", 0.333, 0.9999, 0.0568], ["Ga", 0.1668, 0.1667, 0.0564], ["Ga", 0.3342, 0.5014, 0.0566], ["Ga", 0.5006, 0.8338, 0.0563], ["Ga", 0.5007, 0.3335, 0.0558], ["Ga", 0.6669, 0.668, 0.0566], ["Ga", 0.8329, 0.9996, 0.0566], ["Ga", 0.665, 0.1666, 0.0564], ["Ga", 0.8334, 0.5005, 0.0558], ["Ga", 1.0, 0.8343, 0.0568], ["Ga", 0.0003, 0.3345, 0.0566], ["N", 0.0, 0.5, 0.0706], ["N", 0.1667, 0.8333, 0.0706], ["N", 0.0, 0.0, 0.0706], ["N", 0.1667, 0.3333, 0.0706], ["N", 0.3333, 0.6667, 0.0706], ["N", 0.3333, 0.1667, 0.0706], ["N", 0.5, 0.5, 0.0706], ["N", 0.6667, 0.8333, 0.0706], ["N", 0.5, 0.0, 0.0706], ["N", 0.6667, 0.3333, 0.0706], ["N", 0.8333, 0.6667, 0.0706], ["N", 0.8333, 0.1667, 0.0706], ["Ga", 0.0, 0.5, 0.1133], ["Ga", 0.1667, 0.8333, 0.1133], ["Ga", 0.0, 0.0, 0.1133], ["Ga", 0.1667, 0.3333, 0.1133], ["Ga", 0.3333, 0.6667, 0.1133], ["Ga", 0.3333, 0.1667, 0.1133], ["Ga", 0.5, 0.5, 0.1133], ["Ga", 0.6667, 0.8333, 0.1133], ["Ga", 0.5, 0.0, 0.1133], ["Ga", 0.6667, 0.3333, 0.1133], ["Ga", 0.8333, 0.6667, 0.1133], ["Ga", 0.8333, 0.1667, 0.1133], ["N", 0.1667, 0.6667, 0.1272], ["N", 0.3333, 1.0, 0.1272], ["N", 0.1667, 0.1667, 0.1272], ["N", 0.3333, 0.5, 0.1272], ["N", 0.5, 0.8333, 0.1272], ["N", 0.5, 0.3333, 0.1272], ["N", 0.6667, 0.6667, 0.1272], ["N", 0.8333, 1.0, 0.1272], ["N", 0.6667, 0.1667, 0.1272], ["N", 0.8333, 0.5, 0.1272], ["N", 0.0, 0.8333, 0.1272], ["N", 1.0, 0.3333, 0.1272], ["Ga", 0.1667, 0.6667, 0.1699], ["Ga", 0.3333, 1.0, 0.1699], ["Ga", 0.1667, 0.1667, 0.1699], ["Ga", 0.3333, 0.5, 0.1699], ["Ga", 0.5, 0.8333, 0.1699], ["Ga", 0.5, 0.3333, 0.1699], ["Ga", 0.6667, 0.6667, 0.1699], ["Ga", 0.8333, 1.0, 0.1699], ["Ga", 0.6667, 0.1667, 0.1699], ["Ga", 0.8333, 0.5, 0.1699], ["Ga", 0.0, 0.8333, 0.1699], ["Ga", 1.0, 0.3333, 0.1699], ["N", 0.0, 0.5, 0.1838], ["N", 0.1667, 0.8333, 0.1838], ["N", 0.0, 0.0, 0.1838], ["N", 0.1667, 0.3333, 0.1838], ["N", 0.3333, 0.6667, 0.1838], ["N", 0.3333, 0.1667, 0.1838], ["N", 0.5, 0.5, 0.1838], ["N", 0.6667, 0.8333, 0.1838], ["N", 0.5, 0.0, 0.1838], ["N", 0.6667, 0.3333, 0.1838], ["N", 0.8333, 0.6667, 0.1838], ["N", 0.8333, 0.1667, 0.1838], ["Ga", 0.0, 0.5, 0.2265], ["Ga", 0.1667, 0.8333, 0.2265], ["Ga", 0.0, 0.0, 0.2265], ["Ga", 0.1667, 0.3333, 0.2265], ["Ga", 0.3333, 0.6667, 0.2265], ["Ga", 0.3333, 0.1667, 0.2265], ["Ga", 0.5, 0.5, 0.2265], ["Ga", 0.6667, 0.8333, 0.2265], ["Ga", 0.5, 0.0, 0.2265], ["Ga", 0.6667, 0.3333, 0.2265], ["Ga", 0.8333, 0.6667, 0.2265], ["Ga", 0.8333, 0.1667, 0.2265], ["N", 0.1667, 0.6667, 0.2405], ["N", 0.3333, 1.0, 0.2405], ["N", 0.1667, 0.1667, 0.2405], ["N", 0.3333, 0.5, 0.2405], ["N", 0.5, 0.8333, 0.2405], ["N", 0.5, 0.3333, 0.2405], ["N", 0.6667, 0.6667, 0.2405], ["N", 0.8333, 1.0, 0.2405], ["N", 0.6667, 0.1667, 0.2405], ["N", 0.8333, 0.5, 0.2405], ["N", 0.0, 0.8333, 0.2405], ["N", 1.0, 0.3333, 0.2405], ["H", 0.3333, 1.0, 0.2627], ["H", 0.1667, 0.1667, 0.2627], ["H", 0.3333, 0.5, 0.2627], ["H", 0.5, 0.8333, 0.2627], ["H", 0.6667, 0.6667, 0.2627], ["H", 0.6667, 0.1667, 0.2627], ["H", 0.8333, 0.5, 0.2627], ["H", 0.0, 0.8333, 0.2627], ["H", 1.0, 0.3333, 0.2627], ["Ta", 0.8359, 0.0545, 0.9307], ["Y", 0.8452, 0.7892, 0.7378], ["O", 0.2969, 0.9605, 0.8569], ["Y", 0.4578, 0.901, 0.7512], ["O", 0.4627, 0.8343, 0.7053], ["O", 0.3481, 0.6787, 0.7629], ["O", 0.6702, 0.6858, 0.7698], ["N", 0.0515, 0.2537, 0.8521], ["O", 0.5268, 0.5006, 0.6534], ["Y", 0.6691, 0.9575, 0.6854], ["O", 0.777, 0.6094, 0.7038], ["N", 0.9316, 0.3008, 0.7566], ["O", 0.8164, 0.7028, 0.9099], ["O", 0.6592, 0.2937, 0.6517], ["O", 0.9766, 0.6857, 0.8683], ["O", 0.767, 0.8367, 0.6997], ["Ta", 0.647, 0.6705, 0.9358], ["O", 0.0171, 0.0204, 0.6518], ["O", 0.2126, 0.4359, 0.7251], ["O", 0.5857, 0.913, 0.7932], ["Ta", 0.1077, 0.8821, 0.8608], ["O", 0.4397, 0.1487, 0.9084], ["O", 0.9815, 0.0126, 0.9589], ["O", 0.594, 0.4734, 0.9027], ["Y", 0.9014, 0.3431, 0.8486], ["O", 0.337, 0.3997, 0.8705], ["O", 0.7818, 0.2879, 0.8064], ["O", 0.713, 0.53, 0.8453], ["O", 0.2478, 0.4271, 0.7894], ["N", 0.8213, 0.4054, 0.8946], ["Ta", 0.0556, 0.4625, 0.7245], ["O", 0.1311, 0.159, 0.7034], ["Y", 0.5062, 0.0427, 0.873], ["O", 0.6548, 0.7977, 0.6514], ["Ta", 0.4946, 0.1449, 0.6771], ["N", 0.0061, 0.4902, 0.9549], ["N", 0.1342, 0.9135, 0.907], ["O", 0.835, 0.6641, 0.6527], ["O", 0.5253, 0.6982, 0.9124], ["O", 0.7489, 0.0035, 0.7397], ["Ta", 0.299, 0.7797, 0.6786], ["O", 0.709, 0.3365, 0.9577], ["O", 0.461, 0.2567, 0.8555], ["O", 0.3313, 0.6916, 0.8203], ["O", 0.3291, 0.1382, 0.9603], ["Y", 0.1362, 0.2265, 0.755], ["N", 0.9562, 0.2424, 0.9139], ["Ta", 0.7897, 0.5552, 0.882], ["O", 0.0358, 0.9724, 0.7572], ["Y", 0.4983, 0.248, 0.7561], ["O", 0.8371, 0.7142, 0.961], ["N", 0.8871, 0.4582, 0.7048], ["O", 0.1879, 0.3657, 0.961], ["O", 0.949, 0.4784, 0.6508], ["Y", 0.3547, 0.3518, 0.8234], ["O", 0.6627, 0.1586, 0.6961], ["O", 0.9711, 0.2873, 0.6988], ["Ta", 0.6711, 0.6578, 0.6777], ["Y", 0.3586, 0.3686, 0.6906], ["Ta", 0.1845, 0.508, 0.9412], ["O", 0.2274, 0.2074, 0.9054], ["O", 0.0203, 0.8006, 0.7086], ["Y", 0.4447, 0.5472, 0.7527], ["O", 0.4959, 0.9849, 0.6527], ["O", 0.138, 0.8626, 0.9602], ["N", 0.6676, 0.8437, 0.9564], ["N", 0.1462, 0.7996, 0.6563], ["N", 0.5347, 0.4108, 0.7915], ["N", 0.8479, 0.159, 0.6535], ["O", 0.3793, 0.8816, 0.9079], ["O", 0.5209, 0.5797, 0.7065], ["O", 0.5187, 0.8691, 0.858], ["Ta", 0.2081, 0.5731, 0.7931], ["O", 0.8979, 0.953, 0.9087], ["Ta", 0.8709, 0.4408, 0.78], ["O", 0.3224, 0.9877, 0.7635], ["O", 0.8527, 0.5997, 0.7931], ["Ta", 0.8493, 0.3422, 0.934], ["Ta", 0.7759, 0.1246, 0.7699], ["O", 0.3552, 0.3277, 0.7412], ["Ta", 0.1698, 0.9794, 0.7843], ["N", 0.2385, 0.1632, 0.794], ["Ta", 0.9651, 0.6403, 0.6839], ["Ta", 0.5456, 0.7951, 0.8254], ["Ta", 0.4248, 0.3071, 0.8908], ["Ta", 0.8924, 0.0507, 0.8385], ["O", 0.8219, 0.1724, 0.9619], ["N", 0.1851, 0.3307, 0.6532], ["O", 0.7446, 0.859, 0.8343], ["Y", 0.153, 0.9815, 0.683], ["O", 0.0688, 0.5703, 0.7614], ["O", 0.6069, 0.1218, 0.7615], ["N", 0.336, 0.6728, 0.957], ["O", 0.5342, 0.5288, 0.9607], ["O", 0.7736, 0.1135, 0.853], ["O", 0.3456, 0.9816, 0.6968], ["Ta", 0.9819, 0.8654, 0.9331], ["Ta", 0.4894, 0.8419, 0.9339], ["O", 0.8991, 0.093, 0.7987], ["O", 0.3505, 0.1583, 0.6533], ["Ta", 0.8267, 0.312, 0.6753], ["O", 0.7287, 0.3954, 0.7549], ["N", 0.1493, 0.6409, 0.7011], ["Ta", 0.032, 0.1885, 0.6709], ["N", 0.4516, 0.964, 0.9597], ["O", 0.3334, 0.6779, 0.6511], ["O", 0.1947, 0.4919, 0.9006], ["O", 0.5213, 0.6064, 0.8229], ["O", 0.4883, 0.2657, 0.7045], ["Ta", 0.1368, 0.2995, 0.8888], ["O", 0.0989, 0.86, 0.817], ["Ta", 0.3158, 0.9972, 0.9357], ["O", 0.0369, 0.496, 0.8151], ["O", 0.6617, 0.0119, 0.9136], ["O", 0.0223, 0.9925, 0.8548], ["Ta", 0.6729, 0.5799, 0.804]]}, "definitions": "The barrier for holes is the channel's valence edge less the insulator's, and that for electrons is the insulator's conduction edge less the channel's. By our own rule, the glass's valence edge passes over one filled level for every 20 anions, which in oxides usually puts it 0.2 to 0.7 eV under the highest, and with nitrogen can put it further. Its conduction edge passes over up to as many empty levels that are spread over fewer than ten atoms.", "run_times": ["r²SCAN and HSE06 on the channel's crystal (4 atoms): 11 s on 16 vCPUs (Intel Xeon).", "melt, quench and vibrations of the glass with PET-MAD, 6 runs (99 atoms): 1,079 to 2,086 s each on 4 vCPUs (AMD EPYC, Intel Xeon).", "r²SCAN relaxation of the glass in the DFT code, 6 runs (99 atoms): 281 to 701 s each on 16 vCPUs (Intel Xeon).", "levels of the glass in the DFT code, once with HSE06 and twice with dielectric-dependent PBE0, 6 runs (99 atoms): 292 to 492 s each on 16 vCPUs (Intel Xeon).", "melt and quench of the insulator on the channel with PET-MAD, 10 runs (284 atoms): 744 to 3,537 s each on 16 vCPUs (AMD EPYC, Intel Xeon).", "r²SCAN relaxation of the stack in the DFT code, 10 runs (374 atoms): 441 to 2,018 s each on 16 vCPUs (Intel Xeon)."]}